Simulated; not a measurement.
{"subject": "diamond with Tl on 1.56% of the C sites (2.8×10²¹ cm⁻³)", "series": ["Dopants on 1.56% of the C sites of diamond (2.8×10²¹ cm⁻³)", "Tl in diamond"], "host": {"name": "diamond", "space_group": "Fd-3m", "conventional_vectors_ang": {"a": [3.56, 0.0, 0.0], "b": [0.0, 3.56, 0.0], "c": [0.0, 0.0, 3.56]}, "about": "Its lattice was relaxed beforehand in our DFT code, with r²SCAN.", "conduction_edge_at": "0.73 of the way from Γ to X", "valence_edge_at": "Γ"}, "cell": {"about": "One neutral dopant in a periodic cell with the undoped lattice, so the dopants form an ordered array, all of them substitutional, with no pairs, clusters or compensating defects. It doesn't show whether so much can be dissolved, or how much of it would be active in a real sample. In particular, one neutral dopant can't form a negative DX centre by taking another's electron.", "formula": "C63Tl", "nearest_dopants_apart_ang": 7.1, "vectors_ang": [[7.119, 0.0, 0.0], [0.0, 7.119, 0.0], [0.0, 0.0, 7.119]]}, "structure": {"method": "r²SCAN in VASP 6.6.1 (our patched build), on a k-mesh of 4×4×4, shifted off Γ, with our own optimiser. PBEsol first relaxed 6 starts with no symmetry in a cell of 64 atoms: the dopant on its site, with its neighbours moved out or in, with a bond broken in either of two ways, and shaken. r²SCAN then relaxed the lowest few there, each with the symmetry that it nearly had, and the best once more with no symmetry and a bond stretched. A form with less symmetry is taken only if it's lower by about 0.03 eV. In r²SCAN, a dopant whose valence differs from the replaced atom's began with a moment, and unless one is given lost it, or was lower without it. A hybrid's own relaxation, which wasn't run, might trap a carrier that this leaves free.", "site": "C site, beside 4 C", "point_group": "-43m", "keeps_the_site's_symmetry": true, "dopant's_move_ang": 0.0, "bonds_ang": ["C 1.923", "C 1.923", "C 1.923", "C 1.923"], "moment_bohr_magnetons": 0.99, "the_replaced_atom's_bonds_ang": ["C 1.541", "C 1.541", "C 1.541", "C 1.541"], "atoms_near_the_dopant_ang": ["Tl 0.000 0.000 0.000", "C -1.110 -1.110 -1.110", "C -1.110 1.110 1.110", "C 1.110 -1.110 1.110", "C 1.110 1.110 -1.110", "C -0.028 1.829 1.829", "C 0.028 1.829 -1.829", "C 0.028 -1.829 1.829", "C -0.028 -1.829 -1.829", "C 1.829 -0.028 1.829", "C 1.829 0.028 -1.829", "C 1.829 1.829 -0.028", "C 1.829 -1.829 0.028", "C -1.829 0.028 1.829", "C -1.829 -0.028 -1.829", "C -1.829 1.829 0.028", "C -1.829 -1.829 -0.028", "C 2.677 -0.888 -0.888", "C 2.677 0.888 0.888", "C -2.677 -0.888 0.888", "C -2.677 0.888 -0.888", "C -0.888 2.677 -0.888", "C -0.888 -2.677 0.888", "C -0.888 -0.888 2.677", "C -0.888 0.888 -2.677", "C 0.888 2.677 0.888", "C 0.888 -2.677 -0.888", "C 0.888 -0.888 -2.677", "C 0.888 0.888 2.677"]}, "lattice_strain": {"method": "r²SCAN in VASP 6.6.1 (our patched build): the doped cell's stress, less the undoped cell's and corrected for the plane waves' cutoff and the forces left on its atoms, over the host's stiffness. This is the strain that would free the cell, to first order, averaged over the dopant's orientations. It includes the free carriers' own effect. The bands below are at the undoped lattice, and the gap's further change is the undoped host's under this strain, in r²SCAN.", "known_error": "Against measured lattices, for 17 dopants in Si, Ge, diamond, GaAs, GaSb and two oxides, the median error in the strain over the dopants' density was 0.25 Å³, or 9%, with every sign right, which passed our check. In those oxides, Nb's in SrTiO₃ was 1% too large, and Sn's in In₂O₃ 37% too small. It has no layered host.", "mean_linear_strain_percent": 1.731, "linear_strain_over_the_dopants'_density_ang3": 6.25, "gap's_further_change_eV": -0.12}, "bands": {"method": "Each method is a self-consistent run in VASP 6.6.1 (our patched build) on the structure above, with a Gaussian smearing of 0.08 eV and no spin–orbit coupling. Our own script unfolds its orbitals by projecting them on the host's Bloch states. A doped cell's band edge is where most of the weight of the host's edge state has gone, so the dopant's own states may lie in the gap beyond it. Where the dopant splits degenerate states, an edge or valley is the mean of those that fold onto one k-point of the cell. Changes are from the same cell with no dopant, and an edge's own shift is against the mean potential at the cores of the host's atoms beyond the dopant's neighbours. A share on an atom is that of the weight within all the atoms' spheres. Carriers count as free where over half of their orbital (or 35%, if that gives a whole number of them) lies on the host's few states nearest the edge, or nearly all on its nearest dozen, and the edge itself holds some. Two filled orbitals that share one such state evenly count as one. The plane waves reach 430 eV, with the PAW files C_GW and Tl_d_GW. Levels are from the doped cell's valence edge, and their ranges are over the k-points that were run. The dopant's own are the states with over a quarter of their weight on it, within the energies that were looked at. For these levels, an edge that isn't well defined is taken as the undoped cell's, aligned by the potential at the cores, or, in a cell with no free carriers or partly filled band, as its lowest empty level, if that is higher.", "known_error": "Which of a dopant's carriers are bound, and its own levels, weren't checked against measurements, and one dopant in a cell can't be a mixture of charge states. Mo on 6.25% of In₂O₃'s In sites has no free electrons here in HSE06, though measured Mo-doped films have 2 to 5×10²⁰ cm⁻³. In our tests on F in ZnO and Al in Si, a cutoff of 620 eV with finer grids moved the meta-GGAs' change of gap, Fermi level and mass by at most 1%. For Al in 54 atoms of Si, a finer k-mesh moved HSE06's by 3%, 1% and under 1%. The array's shape matters. For 147 dopants in two shapes of cell, scaled to one concentration, r²SCAN's change of gap differed by a median of 0.012 eV (28% of it), and for one in ten by over 0.04 eV, or more than its own size.", "HSE06, a screened hybrid": {"k_mesh": "3×3×3, through Γ", "spin": "It was started with a moment, and the array's moments are all parallel. An edge's level is the two spins' mean.", "outcome": "It gives no free carriers to the host's bands. The Fermi level lies in a partly filled band of the dopant's own making.", "moment_bohr_magnetons": {"cell": 1.0, "in_the_dopant's_sphere": 0.18, "in_its_neighbours'": 0.39}, "undoped_gap_eV": 5.295, "conduction_edge": {"shift_eV": 0.034, "weight_kept_percent": 88, "on_the_dopant_percent": 3.4, "minority_spin_over_majority_eV": 0.017}, "valence_edge": {"note": "It isn't well defined, since the dopant spreads its weight over levels that lie well apart.", "split_in_the_majority_spin_between": [{"shift_eV": -0.715, "weight_percent": 62}, {"shift_eV": 1.225, "weight_percent": 32}]}, "valence_band_at_the_level_that_one_hole_for_each_dopant_would_reach": {"slope_over_the_undoped_band's": 0.79, "at_each_pair_of_k_points": [0.88, 0.87, 0.74, 0.74], "with_only_the_seven_nearest_put_down_to_the_array": 0.71, "with_the_array's_own_slowing": 0.45, "weight_kept_percent": 62, "on_the_dopant_percent": 2.7, "mostly_in_its_shell": "p", "on_the_replaced_atom_when_undoped_percent": 1.6}, "impurity_bands_in_the_gap": [{"spin": "majority", "range_at_its_few_k_points_eV": [0.18, 1.22], "on_the_dopant_percent": 27, "on_its_neighbours_percent": 38, "can_hold_electrons": 1}, {"spin": "majority", "range_at_its_few_k_points_eV": [0.73, 1.22], "on_the_dopant_percent": 25, "on_its_neighbours_percent": 35, "can_hold_electrons": 2}, {"spin": "minority", "range_at_its_few_k_points_eV": [0.79, 1.79], "on_the_dopant_percent": 29, "on_its_neighbours_percent": 38, "can_hold_electrons": 1}, {"spin": "minority", "range_at_its_few_k_points_eV": [1.32, 1.79], "on_the_dopant_percent": 27, "on_its_neighbours_percent": 36, "can_hold_electrons": 2}], "dopant's_own_levels": [{"shell": "p", "spin": "minority", "range_at_its_few_k_points_eV": [0.88, 1.58], "on_the_dopant_percent": 28}], "energies_looked_at_eV": [-1.7, 8.8], "notes": ["Its k-mesh is too coarse to give a wide band's mean level or filling, and may part one such band into several entries."]}, "r²SCAN, a meta-GGA": {"k_mesh": "6×6×6, shifted off Γ", "spin": "It was started with a moment, and the array's moments are all parallel. An edge's level is the two spins' mean.", "outcome": "It gives no free carriers to the host's bands. The Fermi level lies in a partly filled band of the dopant's own making.", "moment_bohr_magnetons": {"cell": 0.99, "in_the_dopant's_sphere": 0.17, "in_its_neighbours'": 0.38}, "undoped_gap_eV": 4.331, "conduction_edge": {"shift_eV": 0.035, "weight_kept_percent": 87, "on_the_dopant_percent": 3.1, "minority_spin_over_majority_eV": 0.019}, "valence_edge": {"note": "It isn't well defined, since the dopant spreads its weight over levels that lie well apart.", "split_in_the_majority_spin_between": [{"shift_eV": -0.699, "weight_percent": 62}, {"shift_eV": 1.198, "weight_percent": 32}]}, "valence_band_at_the_level_that_one_hole_for_each_dopant_would_reach": {"slope_over_the_undoped_band's": 0.79, "at_each_pair_of_k_points": [0.88, 0.87, 0.74, 0.74], "with_only_the_seven_nearest_put_down_to_the_array": 0.71, "with_the_array's_own_slowing": 0.44, "weight_kept_percent": 61, "on_the_dopant_percent": 2.8, "mostly_in_its_shell": "p", "on_the_replaced_atom_when_undoped_percent": 1.6}, "impurity_bands_in_the_gap": [{"spin": "majority", "mean_eV": 0.41, "range_eV": [0.17, 1.2], "filled_percent": 100, "on_the_dopant_percent": 27, "on_its_neighbours_percent": 38, "can_hold_electrons": 1}, {"spin": "minority", "mean_eV": 0.77, "range_eV": [0.55, 1.53], "filled_percent": 96, "on_the_dopant_percent": 29, "on_its_neighbours_percent": 38, "can_hold_electrons": 1}, {"spin": "majority", "mean_eV": 0.89, "range_eV": [0.73, 1.2], "filled_percent": 100, "on_the_dopant_percent": 24, "on_its_neighbours_percent": 36, "can_hold_electrons": 2}, {"spin": "minority", "mean_eV": 1.24, "range_eV": [1.09, 1.53], "filled_percent": 52, "on_the_dopant_percent": 26, "on_its_neighbours_percent": 36, "can_hold_electrons": 2}], "dopant's_own_levels": [{"shell": "p", "lies": "in the gap", "spin": "majority", "mean_eV": 0.55, "range_eV": [0.22, 0.91], "filled_percent": 100, "on_the_dopant_percent": 27}, {"shell": "p", "lies": "in the gap", "spin": "minority", "mean_eV": 1.03, "range_eV": [0.58, 1.32], "filled_percent": 77, "on_the_dopant_percent": 27}], "energies_looked_at_eV": [-1.7, 7.9]}, "TASK, a meta-GGA made for band gaps": {"k_mesh": "6×6×6, shifted off Γ", "spin": "It was started with a moment, and the array's moments are all parallel. An edge's level is the two spins' mean.", "outcome": "It gives no free carriers to the host's bands. The Fermi level lies in a partly filled band of the dopant's own making.", "moment_bohr_magnetons": {"cell": 0.97, "in_the_dopant's_sphere": 0.16, "in_its_neighbours'": 0.38}, "undoped_gap_eV": 4.302, "conduction_edge": {"shift_eV": 0.041, "weight_kept_percent": 86, "on_the_dopant_percent": 2.9, "split_in_the_minority_spin_between": [{"shift_eV": 0.039, "weight_percent": 58}, {"shift_eV": 0.084, "weight_percent": 28}], "minority_spin_over_majority_eV": 0.024}, "valence_edge": {"note": "It isn't well defined, since the dopant spreads its weight over levels that lie well apart.", "split_in_the_majority_spin_between": [{"shift_eV": -0.799, "weight_percent": 58}, {"shift_eV": 1.156, "weight_percent": 36}]}, "impurity_bands_in_the_gap": [{"spin": "majority", "mean_eV": 0.27, "range_eV": [-0.01, 1.16], "filled_percent": 100, "on_the_dopant_percent": 27, "on_its_neighbours_percent": 38, "can_hold_electrons": 1}, {"spin": "minority", "mean_eV": 0.62, "range_eV": [0.36, 1.47], "filled_percent": 96, "on_the_dopant_percent": 28, "on_its_neighbours_percent": 38, "can_hold_electrons": 1}, {"spin": "majority", "mean_eV": 0.8, "range_eV": [0.61, 1.16], "filled_percent": 99, "on_the_dopant_percent": 24, "on_its_neighbours_percent": 35, "can_hold_electrons": 2}, {"spin": "minority", "mean_eV": 1.14, "range_eV": [0.96, 1.47], "filled_percent": 53, "on_the_dopant_percent": 25, "on_its_neighbours_percent": 35, "can_hold_electrons": 2}], "dopant's_own_levels": [{"shell": "p", "lies": "in the gap", "spin": "majority", "mean_eV": 0.35, "range_eV": [0.04, 0.8], "filled_percent": 100, "on_the_dopant_percent": 27}, {"shell": "p", "lies": "in the gap", "spin": "minority", "mean_eV": 0.88, "range_eV": [0.4, 1.22], "filled_percent": 80, "on_the_dopant_percent": 27}], "energies_looked_at_eV": [-1.8, 7.8]}, "LAK, a meta-GGA made for gaps and bonding": {"k_mesh": "6×6×6, shifted off Γ", "spin": "It was started with a moment, and the array's moments are all parallel. An edge's level is the two spins' mean.", "outcome": "It gives no free carriers to the host's bands. The Fermi level lies in a partly filled band of the dopant's own making.", "moment_bohr_magnetons": {"cell": 1.0, "in_the_dopant's_sphere": 0.18, "in_its_neighbours'": 0.38}, "undoped_gap_eV": 4.748, "conduction_edge": {"shift_eV": 0.027, "weight_kept_percent": 86, "on_the_dopant_percent": 2.9, "split_in_the_majority_spin_between": [{"shift_eV": -0.001, "weight_percent": 56}, {"shift_eV": 0.05, "weight_percent": 30}], "minority_spin_over_majority_eV": 0.019}, "valence_edge": {"note": "It isn't well defined, since the dopant spreads its weight over levels that lie well apart.", "split_in_the_majority_spin_between": [{"shift_eV": -0.691, "weight_percent": 63}, {"shift_eV": 1.304, "weight_percent": 30}]}, "valence_band_at_the_level_that_one_hole_for_each_dopant_would_reach": {"slope_over_the_undoped_band's": 0.79, "at_each_pair_of_k_points": [0.87, 0.87, 0.73, 0.74], "with_only_the_seven_nearest_put_down_to_the_array": 0.71, "with_the_array's_own_slowing": 0.45, "weight_kept_percent": 62, "on_the_dopant_percent": 2.7, "mostly_in_its_shell": "p", "on_the_replaced_atom_when_undoped_percent": 1.6}, "impurity_bands_in_the_gap": [{"spin": "majority", "mean_eV": 0.54, "range_eV": [0.3, 1.3], "filled_percent": 100, "on_the_dopant_percent": 28, "on_its_neighbours_percent": 39, "can_hold_electrons": 1}, {"spin": "minority", "mean_eV": 0.92, "range_eV": [0.7, 1.66], "filled_percent": 96, "on_the_dopant_percent": 29, "on_its_neighbours_percent": 39, "can_hold_electrons": 1}, {"spin": "majority", "mean_eV": 1.01, "range_eV": [0.85, 1.3], "filled_percent": 100, "on_the_dopant_percent": 25, "on_its_neighbours_percent": 36, "can_hold_electrons": 2}, {"spin": "minority", "mean_eV": 1.38, "range_eV": [1.24, 1.66], "filled_percent": 52, "on_the_dopant_percent": 27, "on_its_neighbours_percent": 37, "can_hold_electrons": 2}], "dopant's_own_levels": [{"shell": "p", "lies": "in the gap", "spin": "majority", "mean_eV": 0.7, "range_eV": [0.35, 1.07], "filled_percent": 100, "on_the_dopant_percent": 27}, {"shell": "p", "lies": "in the gap", "spin": "minority", "mean_eV": 1.18, "range_eV": [0.74, 1.46], "filled_percent": 75, "on_the_dopant_percent": 28}], "energies_looked_at_eV": [-1.7, 8.3]}, "agreement": "The methods agree on the number of free carriers."}, "run_times": ["PBEsol relaxation of a doped cell in VASP, 6 runs (64 atoms): 103 to 289 s each on 8 vCPUs (AMD EPYC, Intel Xeon).", "r²SCAN relaxation of a doped cell in VASP (64 atoms): 595 s on 8 vCPUs (AMD EPYC).", "r²SCAN relaxation of a doped cell in VASP (64 atoms): 3,126 s on 32 vCPUs (Intel Xeon).", "r²SCAN stress of the doped cell in VASP (64 atoms): 285 s on 16 vCPUs (AMD EPYC).", "r²SCAN stress of the undoped cell in VASP (64 atoms): 388 s on 8 vCPUs (AMD EPYC).", "r²SCAN bands of the doped cell in VASP (64 atoms): 346 s on 16 vCPUs (AMD EPYC).", "r²SCAN bands of the undoped cell in VASP (64 atoms): 237 s on 16 vCPUs (AMD EPYC).", "TASK bands of the doped cell in VASP (64 atoms): 406 s on 16 vCPUs (Intel Xeon).", "TASK bands of the undoped cell in VASP (64 atoms): 213 s on 16 vCPUs (AMD EPYC).", "LAK bands of the doped cell in VASP (64 atoms): 339 s on 16 vCPUs (AMD EPYC).", "LAK bands of the undoped cell in VASP (64 atoms): 275 s on 16 vCPUs (AMD EPYC).", "HSE06 bands of the doped cell in VASP (64 atoms): 8,761 s on 32 vCPUs (AMD EPYC).", "HSE06 bands of the undoped cell in VASP (64 atoms): 1,374 s on 32 vCPUs (AMD EPYC)."]}